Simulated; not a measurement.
{"formula": "BaPt(BO3)2", "space_group": "R-3", "property": "band gap", "method": {"name": "HSE06, without phonons or spin–orbit coupling, but for the values that name the coupling", "program": "dft", "known_error": "We have no test on such crystals, and in our tests on nine compounds of Pd, Pt or Ir without moments, none an oxide, fluoride or chloride, HSE06 missed the measured gap by 0.3 eV on average, either way."}, "notes": ["If this gap lies between the filled and the empty d levels of Pt, excitations within that shell can absorb light far below it.", "The change that spin–orbit coupling makes to the gap is from HSE06 made self-consistent with it.", "Coordinates of k are in the reciprocal axes of the conventional cell."], "structure": {"cell": {"a": 4.919, "c": 17.923}, "sites": [["Ba", "3a", 0, 0, 0], ["Pt", "3b", 0, 0, 0.5], ["B", "6c", 0, 0, 0.2252], ["O", "18f", 0.0336, 0.4142, 0.898]], "relaxed_in": "r²SCAN", "starting_structure": "a calculated one, made by putting other elements into a structure from the Materials Project or the Crystallography Open Database and relaxing it with the learned potential PET-OMat"}, "values": {"band_gap_eV": 3.93, "gap_type": "indirect", "valence_top_at": "zone-boundary point k = (0.5, 0, 0.5)", "conduction_bottom_at": "zone-boundary point k = (0, 0.5, 1)", "least_direct_gap_eV": 4.13, "least_direct_gap_at": "zone-boundary point k = (0.5, 0, 0.5)", "band_gap_with_spin_orbit_eV": 3.89, "least_direct_gap_with_spin_orbit_eV": 4.08}, "ground_state": {"method": "r²SCAN", "program": "dft", "energy_above_hull_meV_per_atom": 26, "band_gap_eV": 2.61, "band_gap_with_spin_orbit_eV": 2.55, "magnetic_order": "none"}, "run_times": {"this_property": ["HSE06 single point with band energies (10 atoms, 81 k-points, bands at 2 k-points): 16 s on 16 vCPUs (AMD EPYC).", "HSE06 single point (10 atoms, 32 k-points): 8 s on 16 vCPUs (AMD EPYC).", "HSE06+SOC single point (10 atoms, 32 k-points): 27 s on 16 vCPUs (AMD EPYC).", "Together these used 14 vCPU-minutes."]}}